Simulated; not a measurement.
{"formula": "TiTe5", "space_group": "Cm", "property": "effective masses", "method": {"name": "r²SCAN+rVV10 without spin–orbit coupling or phonons, as the bare bands' conductivity masses, averaged over each edge's carriers at 300 K", "program": "The DFT code and BoltzTraP2 26.3.1"}, "notes": ["The layers lie in the ab plane.", "A carrier's mass is the harmonic mean over directions.", "The distance to the next band is the least at one k-point, among the states within 0.1 eV of the edge.", "Spin–orbit coupling on its heavy atoms can change the masses markedly.", "Coordinates of k are in the reciprocal axes of the conventional cell.", "The remaining notes are on the crystal's structure and ground state.", "With spin–orbit coupling a gap in r²SCAN+rVV10 is usually too narrow, so it needn't be nearer the real one than the gap without."], "caution": "Some of these results are doubtful; see the notes after them.", "structure": {"cell": {"a": 13.755, "b": 3.887, "c": 8.716, "beta": 127.55}, "sites": [["Ti", "2a", 0, 0, 0], ["Te", "2a", 0.0513, 0, 0.729], ["Te", "2a", 0.3631, 0, 0.6899], ["Te", "2a", 0.5093, 0, 0.2519], ["Te", "2a", 0.6895, 0, 0.1889], ["Te", "2a", 0.7535, 0, 0.9081]], "relaxed_in": "r²SCAN+rVV10", "starting_structure": "a calculated one from the Alexandria database"}, "values": {"electron_mass_mₑ": 0.24, "electron_masses_by_direction_mₑ": {"along b": 0.15, "at 4° from a": 0.19, "at 4° from the normal to the ab plane": 1.5}, "electron_mass_within_layers_mₑ": 0.17, "electron_density_of_states_mass_mₑ": 0.35, "effective_density_of_conduction_states_at_300_K_per_cm3": 5.1e+18, "conduction_bottom_at": "zone-boundary point k = (1, 0, 0)", "distance_to_the_next_conduction_band_eV": 0.54, "hole_mass_mₑ": 0.28, "hole_masses_by_direction_mₑ": {"along a": 0.13, "along b": 0.36, "normal to the ab plane": 12}, "hole_mass_within_layers_mₑ": 0.19, "hole_density_of_states_mass_mₑ": 1.6, "effective_density_of_valence_states_at_300_K_per_cm3": 4.8e+19, "valence_top_at": "near k = (0, 0.1, 0.29)", "distance_to_the_next_valence_band_eV": 0.25}, "ground_state": {"method": "r²SCAN+rVV10", "program": "dft", "energy_above_hull_meV_per_atom": 42, "magnetic_order": "none"}, "notes_on_the_results": {"notes": ["The remaining notes are on the crystal's structure and ground state.", "Another structure of this formula, one built by analogy with a form of HfTe₅, in space group Cmcm, lies 37 meV per atom below the crystal.", "In r²SCAN+rVV10, a gap as narrow as this crystal's is often half the real one, or less."], "on_the_method": {"known_error": "Spin–orbit coupling takes much of this crystal's gap, so these masses can be far off, which our tests don't cover."}}, "run_times": {"this_property": ["r²SCAN+rVV10 single point with band energies, 2 runs (6 atoms, 135 k-points): 14 s (bands at 1 k-point) and 22 s (bands at 85 k-points) on 4 vCPUs (AMD EPYC).", "r²SCAN+rVV10 single point with band energies, 4 runs (6 atoms, 135 k-points): from 15 s (bands at 320 k-points) to 19 s (bands at 278 k-points) on 16 vCPUs (AMD EPYC), summing to 69 s.", "BoltzTraP2, band interpolation and Boltzmann transport (6 atoms, 4 bands, 582 irreducible k-points): 6 s on 4 vCPUs (Intel Xeon).", "Together these used 21 vCPU-minutes."]}}